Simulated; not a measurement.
{"formula": "V2Al5Ge5", "space_group": "Cmcm", "property": "surface energy and work function", "of": {"face": "(0 1 0)", "termination": "Al, with Ge at 0.13 Å and 2 Al at 1.58 Å beneath it as cut"}, "method": {"name": "r²SCAN on a slab", "program": "dft", "known_error": "In our r²SCAN tests, work functions were 0.2 eV too low on average and up to 0.7 (37 faces of 16 crystals), and five elements' mean surface energies within 21% of measurement; compounds' are untested."}, "notes": ["The surface stress is rough: in our test on one face of a metal, it went from 0.8 to 1.9 N/m with the mesh and the thickness.", "The cut isn't flat, but goes round some atoms.", "The cut breaks 19.6 Al–Ge (2.57 to 2.68 Å) bonds per nm², for the two new faces together.", "The slab is bare and stoichiometric. A learned potential (PET-OMat) chose its cut and starting positions, from which r²SCAN relaxed it. A reconstruction may have been missed, and no other thickness was tried."], "values": {"surface_energy_J_per_m2": 1.14, "work_function_eV": 4.46, "tensile_surface_stress_averaged_over_directions_N_per_m": 1.5, "outer_atoms_move_out_from_slab_middle_A": {"Al": -0.13}}, "structure": {"cell": {"a": 5.374, "b": 12.844, "c": 11.378}, "sites": [["V", "8g", 0.2457, 0.1087, 0.25], ["Al", "4c", 0, 0.2884, 0.25], ["Al", "8f", 0, 0.0431, 0.6279], ["Al", "8f", 0, 0.3343, 0.5475], ["Ge", "4c", 0, 0.7782, 0.25], ["Ge", "8f", 0, 0.1566, 0.0569], ["Ge", "8f", 0, 0.4661, 0.1335]], "relaxed_in": "r²SCAN", "starting_structure": "a measured one from the Crystallography Open Database", "slab": {"atoms": 48, "thickness_A": 12.8, "surface_cell": {"a": 5.37, "b": 11.38, "gamma": 90.0}}}, "ground_state": {"method": "r²SCAN", "program": "dft", "energy_above_hull_meV_per_atom": 60, "magnetic_order": "none"}, "run_times": {"this_property": ["The learned potential PET-OMat, first guess at the structure, which DFT may not use (24 atoms): 9 s on 4 vCPUs (Intel Xeon).", "The learned potential PET-OMat, screening and relaxations of candidate slabs, 4 runs: from 60 s (at most 112 atoms, 1 face) to 7.6 min (at most 112 atoms, 13 faces) on 16 vCPUs (AMD EPYC), summing to 13 min.", "r²SCAN relaxation in a fixed cell (24 atoms, 49 k-points, cell with vacuum, 7 steps): 28 s on 16 vCPUs (AMD EPYC).", "r²SCAN single point, 9 runs: from 14 s (24 atoms, 121 k-points, cell with vacuum) to 3.0 min (48 atoms, 360 k-points) on 16 vCPUs, summing to 11 min.", "r²SCAN relaxation in a fixed cell, 4 runs (cell with vacuum): from 18 s (24 atoms, 49 k-points, 9 steps) to 2.7 min (96 atoms, 12 k-points, 8 steps) on 16 vCPUs (AMD EPYC), summing to 5.0 min.", "Together these used 7.9 vCPU-hours.", "These runs were for 5 cuts of its faces together."]}}